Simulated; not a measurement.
{"formula": "MnZnGa2", "space_group": "P4/mmm", "property": "plasma frequency and Fermi velocity", "method": {"name": "r²SCAN", "program": "The DFT code and BoltzTraP2 26.3.1", "known_error": "In our tests on 28 metals, its plasma frequencies missed the measured ones by 13% in the median and were mostly too high, most of all in the magnets Fe and FeSn, at 1.7 and 2.6 times the measured."}, "notes": ["BoltzTraP2 interpolated the bands from 163 irreducible k-points. The sums over the Fermi surface are at 300 K, without spin–orbit coupling. The plasma frequency is Drude's, unscreened. All electrons are taken to have one mean free path λ, which isn't calculated. Correlations that make electrons heavier are left out.", "These are the figures of the magnetic order that is given, and can change much with that order.", "The remaining notes are on the crystal's structure and ground state.", "r²SCAN can give a metal moments that are too large, or that the real one lacks, and can choose the wrong order."], "structure": {"cell": {"a": 3.924, "c": 3.818}, "sites": [["Mn", "1a", 0, 0, 0], ["Zn", "1c", 0.5, 0.5, 0], ["Ga", "2e", 0, 0.5, 0.5]], "relaxed_in": "r²SCAN", "starting_structure": "a calculated one from the Alexandria database"}, "values": {"plasma_frequency_eV": 5.55, "rms_fermi_velocity_1e5_m_per_s": 9.0, "resistivity_times_mean_free_path_1e-16_ohm_m2": 15.3, "lowest_plasma_frequency_eV": 5.53, "highest_plasma_frequency_eV": 5.6, "resistivity_times_mean_free_path_along_best_axis_1e-16_ohm_m2": 15.3, "resistivity_times_mean_free_path_along_worst_axis_1e-16_ohm_m2": 15.3}, "ground_state": {"method": "r²SCAN", "program": "dft", "energy_above_hull_meV_per_atom": 18, "magnetic_order": "antiferromagnetic"}, "notes_on_the_results": {"notes": ["The plasma frequency is 5.53 eV in the ab plane and 5.60 along c, with a root mean square of 5.55. On their own k-mesh, these sums have 0.21 states per eV and atom at the Fermi level."]}, "run_times": {"this_property": ["r²SCAN single point with band energies, 3 runs (8 atoms, 9×9×9 k-mesh, spin-polarised): from 4 s (bands at 66 k-points) to 46 s (bands at 320 k-points) on 16 vCPUs, summing to 63 s.", "BoltzTraP2, band interpolation and Boltzmann transport, 2 runs (8 atoms, 10 bands): 16 s (163 irreducible k-points) and 17 s (66 irreducible k-points) on 4 vCPUs (Intel Xeon).", "Together these used 19 vCPU-minutes."]}}